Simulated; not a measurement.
{"formula": "Sc3RhInGa2Ge2", "space_group": "Amm2", "property": "plasma frequency and Fermi velocity", "method": {"name": "r²SCAN", "program": "The DFT code and BoltzTraP2 26.3.1", "known_error": "In our tests on 28 metals, its plasma frequencies missed the measured ones by 13% in the median and were mostly too high, most of all in the magnets Fe and FeSn, at 1.7 and 2.6 times the measured."}, "notes": ["BoltzTraP2 interpolated the bands from 230 irreducible k-points. The sums over the Fermi surface are at 300 K, without spin–orbit coupling. The plasma frequency is Drude's, unscreened. All electrons are taken to have one mean free path λ, which isn't calculated. Correlations that make electrons heavier are left out."], "values": {"plasma_frequency_eV": 2.67, "rms_fermi_velocity_1e5_m_per_s": 4.17, "resistivity_times_mean_free_path_1e-16_ohm_m2": 29.9, "lowest_plasma_frequency_eV": 2.63, "highest_plasma_frequency_eV": 2.75, "resistivity_times_mean_free_path_along_best_axis_1e-16_ohm_m2": 24.4, "resistivity_times_mean_free_path_along_worst_axis_1e-16_ohm_m2": 33.8}, "structure": {"cell": {"a": 4.064, "b": 11.677, "c": 6.853}, "sites": [["Sc", "2a", 0, 0, 0], ["Sc", "4d", 0, 0.2075, 0.3869], ["Rh", "2a", 0, 0, 0.6125], ["In", "2b", 0.5, 0, 0.3502], ["Ga", "4e", 0.5, 0.1204, 0.7182], ["Ge", "4e", 0.5, 0.1718, 0.0877]], "relaxed_in": "r²SCAN", "starting_structure": "a calculated one from the Open Quantum Materials Database"}, "ground_state": {"method": "r²SCAN", "program": "dft", "energy_above_hull_meV_per_atom": 20, "magnetic_order": "none"}, "notes_on_the_results": {"notes": ["The plasma frequency is 2.75 eV along a, 2.65 along b and 2.63 along c, with a root mean square of 2.67. On their own k-mesh, these sums have 0.28 states per eV and atom at the Fermi level.", "The resistivity times λ is 24.4 × 10⁻¹⁶ Ω m² along a, 33.5 along b and 33.8 along c, with a harmonic mean of 29.9."]}, "run_times": {"this_property": ["r²SCAN single point with band energies (9 atoms, 288 k-points, bands at 92 k-points): 32 s on 4 vCPUs (AMD EPYC).", "r²SCAN single point with band energies, 2 runs (9 atoms, 288 k-points): 13 s (bands at 230 k-points) and 20 s (bands at 320 k-points) on 16 vCPUs (AMD EPYC).", "BoltzTraP2, band interpolation and Boltzmann transport, 2 runs (9 atoms, 6 bands): 5 s (92 irreducible k-points) and 5 s (230 irreducible k-points) on 4 vCPUs (AMD EPYC).", "Together these used 12 vCPU-minutes."]}}